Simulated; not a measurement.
{"formula": "Tl2HgGeTe4", "space_group": "I-42m", "property": "orbital make-up of the electronic states", "method": {"name": "r²SCAN+rVV10, with Löwdin's projections of the states", "program": "our DFT code", "known_error": "In our tests on 61 crystals, our DFT code and VASP agreed within 0.05 eV on a centre and 1 point on a share nine times in ten, but another choice of orbitals often changes a share by 10 to 60% of itself, and typically moves a centre by 0.1 eV, or by 0.3 for an early metal's d and 0.7 for a metal's p."}, "notes": ["Our DFT code projects the states on free atoms' orbitals, made orthogonal by Löwdin's method, and our own script averages over energy, so counts and shares are approximate.", "A shell's centre is the mean energy of the middle 80% of its filled states, over all its element's atoms, and its marks are the means around their 10% and 90% points. Its count includes its share of the bonds, so a formally empty shell has one too.", "Energies are from the valence-band top, and states are counted down to −17 eV. A shell may have gaps between its marks, so its centre is a mean and needn't be a level. Weight in a distant band can pull a mark far out, and the centre too.", "The shares of the highest filled and the lowest empty state are means over any states that are degenerate with them. Those within 0.3 eV can differ, since a flatter band nearby can outweigh that state.", "The rest of the states lies in shells that aren't named, such as most elements' outer s, or in no orbital, as between the atoms. Most metals' empty p shells aren't projected on, so their neighbours' counts and shares take in part of that weight.", "These states are calculated without spin–orbit coupling, which would split Hg 5d, Te 5p and Tl 6p, and could mix or swap the make-up of the band edges.", "The remaining notes are on the crystal's structure and ground state.", "The ground state's two gaps alone don't show whether spin–orbit coupling has inverted the bands."], "caution": "The crystal's structure or ground state is in some doubt; see the notes after the results.", "structure": {"cell": {"a": 8.421, "c": 7.121}, "sites": [["Tl", "4c", 0, 0.5, 0], ["Hg", "2a", 0, 0, 0], ["Ge", "2b", 0, 0, 0.5], ["Te", "8i", 0.1749, 0.1749, 0.2763]], "relaxed_in": "r²SCAN+rVV10", "starting_structure": "a measured one from the Crystallography Open Database"}, "values": {"filled_shells": {"Tl 6s": {"electrons_per_atom": 1.9, "centre_eV": -5.0, "lower_mark_eV": -6.8, "upper_mark_eV": -1.3}, "Tl 6p": {"electrons_per_atom": 1.2, "centre_eV": null, "lower_mark_eV": null, "upper_mark_eV": -1.3}, "Hg 5d": {"electrons_per_atom": 10.0, "centre_eV": -7.0, "lower_mark_eV": -7.3, "upper_mark_eV": -6.4}, "Ge 4s": {"electrons_per_atom": 1.4, "centre_eV": -9.36, "lower_mark_eV": -12.6, "upper_mark_eV": -6.3}, "Ge 4p": {"electrons_per_atom": 2.4, "centre_eV": null, "lower_mark_eV": null, "upper_mark_eV": -2.2}, "Te 5s": {"electrons_per_atom": 1.8, "centre_eV": -10.93, "lower_mark_eV": -12.4, "upper_mark_eV": -6.2}, "Te 5p": {"electrons_per_atom": 4.4, "centre_eV": -2.31, "lower_mark_eV": -5.8, "upper_mark_eV": -0.8}}, "shares_within_0.3_eV_of_the_valence_band_top_percent": {"Te 5p": 70, "Tl 6s": 26, "Tl 6p": 1, "Hg 5d": 1, "the rest": 2}, "shares_within_0.3_eV_of_the_conduction_band_bottom_percent": {"Te 5p": 44, "Ge 4s": 16, "Tl 6p": 15, "Te 5s": 4, "Ge 4p": 3, "Tl 6s": 1, "the rest": 17}, "shares_of_the_highest_filled_state_percent": {"Te 5p": 68, "Tl 6s": 30, "Hg 5d": 1, "the rest": 2}, "shares_of_the_lowest_empty_state_percent": {"Te 5p": 38, "Tl 6p": 18, "Ge 4s": 17, "Te 5s": 5, "Ge 4p": 3, "the rest": 19}}, "ground_state": {"method": "r²SCAN+rVV10", "program": "our DFT code", "energy_above_hull_meV_per_atom": 0, "magnetic_order": "none"}, "notes_on_the_results": {"notes": ["Part of Tl 6p lies far down, among the s bands, which pull its lower mark down to −11.6 eV, and can pull its centre too, which comes out at −4.29 eV, so neither is given as a value.", "Part of Ge 4p lies far down, among the s bands, which pull its lower mark down to −11.3 eV, and can pull its centre too, which comes out at −4.81 eV, so neither is given as a value.", "The remaining notes are on the crystal's structure and ground state.", "In r²SCAN+rVV10, a gap as narrow as this crystal's is often half the real one, or less."]}, "run_times": {"this_property": ["Our DFT code, r²SCAN+rVV10 single point with density of states (8 atoms, 6×6×6 k-mesh, 10×10×10 k-mesh for the density of states): 27 s on 16 vCPUs (AMD EPYC)."]}}